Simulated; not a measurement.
{"formula": "CaNi6P4", "space_group": "P-6m2", "property": "relaxed structure and formation energy", "method": {"name": "r²SCAN", "program": "dft", "known_error": "On compounds other than oxides and halides in our tests, it missed measured formation enthalpies by 0.06 eV per atom and volumes by 1.6% on average. Its competing phases and elements may have used any of our builds. Put on one zero, their energies agreed within 0.13 meV per atom in nine of ten, but about one magnetic run in fifty ended in another state."}, "notes": ["A learned potential took the relaxation's first steps, and DFT finished it. No distortion of lower symmetry was looked for, except any that an order of spins or orbitals brings, so the crystal may be unstable against one.", "The hull is built from a list of measured and predicted phases of these elements, in the same method. Most of those were relaxed by a learned potential and then loosely by DFT, which in a few left the potential's cell as it was.", "In our tests the cohesive energies of 22 transition metals missed by 0.4 eV per atom on average, and a compound carries its elements' errors in proportion.", "The states at the Fermi level are averaged over about 0.1 eV.", "A label such as Ni1 counts that element's sites, in the structure's order.", "The formation energy is relative to fcc Ca, ferromagnetic fcc Ni and black P (measured enthalpies usually start from red P or else from white P, which lies higher).", "Our list of phases has no other structure of this formula, so none was compared."], "structure": {"cell": {"a": 6.582, "c": 3.562}, "sites": [["Ca", "1a", 0, 0, 0], ["Ni", "3j", 0.5375, 0.4625, 0], ["Ni", "3k", 0.2037, 0.7963, 0.5], ["P", "1c", "1/3", "2/3", 0], ["P", "3k", 0.8121, 0.1879, 0.5]], "relaxed_in": "r²SCAN", "before_relaxation": {"source": "a calculated one from the Alexandria database", "space_group": "P-6m2", "cell": {"a": 6.634, "c": 3.585}, "sites": [["Ca", "1a", 0, 0, 0], ["Ni", "3j", 0.537, 0.463, 0], ["Ni", "3k", 0.2031, 0.7969, 0.5], ["P", "1c", "1/3", "2/3", 0], ["P", "3k", 0.8116, 0.1884, 0.5]]}}, "values": {"formation_energy_eV_per_atom": -0.644, "energy_above_hull_meV_per_atom": 75, "cohesive_energy_eV_per_atom": 4.6, "band_gap_eV": 0.0, "states_at_fermi_level_per_eV_per_atom": 0.48, "unenhanced_sommerfeld_coefficient_mJ_per_K2_per_mol_of_atoms": 1.13, "density_g_per_cm3": 6.41, "volume_Å3_per_atom": 12.15, "magnetic_order": "none", "dimensions_of_bonding": 3, "is_polar": false, "nearest_neighbours_Å": {"Ni–P": 2.24, "Ca–P": 2.79}, "neighbours": {"Ca": "6 P at 2.79 Å [CaP₆ trigonal prism]", "Ni1": "5 P (1 at 2.33 and 4 at 2.38 Å) and 6 Ni (2 at 2.55 and 4 at 2.71 Å)", "Ni2": "4 P (2 at 2.24 and 2 at 2.31 Å) and 6 Ni (2 at 2.56 and 4 at 2.71 Å) [NiP₄ tetrahedron, angles 101 to 112°]", "P1": "9 Ni (6 at 2.31 and 3 at 2.33 Å)", "P2": "6 Ni (2 at 2.24 and 4 at 2.38 Å) and 2 Ca at 2.79 Å"}, "shortest_distances_of_other_pairs_Å": {"Ca–Ni": 2.93, "Ca–Ca": 3.56}, "lowest_mixture_of_other_formulas": [{"formula": "CaNi5P3", "space_group": "Cmcm", "share_of_atoms": 0.818, "formation_energy_eV_per_atom": -0.77, "structure_is_by_analogy": true}, {"formula": "Ni5P4", "space_group": "P6_3mc", "share_of_atoms": 0.136, "formation_energy_eV_per_atom": -0.504, "structure_is_from": "the Materials Project"}, {"formula": "NiP2", "space_group": "Pnnm", "share_of_atoms": 0.045, "formation_energy_eV_per_atom": -0.436, "structure_is_by_analogy": true}], "energy_above_that_mixture_meV_per_atom": 75}, "notes_on_the_results": {"notes": ["Through its 6 P, Ca shares faces with 2 Ca, edges with 12 Ni, and corners with 12 Ni. Through its 5 P, Ni1 shares edges with 2 Ca and 8 Ni, and corners with 4 Ca and 12 Ni (Ni–P–Ni 120 to 134°). Through its 4 P, Ni2 shares edges with 2 Ca and 6 Ni, and corners with 14 Ni (Ni–P–Ni 101 to 143°).", "The relaxed crystal is itself among the listed phases, one from Alexandria.", "No lower state came from starting with parallel or opposed spins."]}, "run_times": {"relaxation_and_ground_state": ["The learned potential PET-OMat, first guess at the structure, which DFT may not use (11 atoms): 10 s on 4 vCPUs (AMD EPYC).", "r²SCAN single point, 10 runs (11 atoms): from 10 s (360 k-points, light settings) to 29 s (270 k-points, spin-polarised, light settings) on 4 vCPUs (AMD EPYC), summing to 3.2 min.", "r²SCAN single point, 3 runs (spin-polarised, light settings): from 14 s (22 atoms, 135 k-points) to 25 s (22 atoms, 180 k-points) on 16 vCPUs (AMD EPYC), summing to 53 s.", "r²SCAN relaxation (11 atoms, 396 k-points, 4 steps): 9 s on 16 vCPUs (AMD EPYC).", "r²SCAN single point with band energies (11 atoms, 396 k-points, bands at 148 k-points): 12 s on 16 vCPUs (AMD EPYC).", "Together these used 33 vCPU-minutes."]}}